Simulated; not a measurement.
{"formula": "MgB2C2", "space_group": "Cmce", "property": "core-level binding energy in X-ray photoemission", "of": {"line": "Mg 2p3/2"}, "method": {"name": "HSE06 without the valence electrons' spin–orbit coupling, with a core electron taken out of one atom in a supercell of 80 atoms, and the valence electrons relaxed (ΔSCF)", "program": "dft", "known_error": "In our tests without moments, this calculation in HSE06 missed 25 measured lines of B to Ti by 0.45 eV on average, mostly on the low side."}, "notes": ["The hole leaves the supercell charged. The DFT code adds 0.28 eV for its periodic images, with the electrons' permittivity of 5.7 to 9.8 that it gives in r²SCAN.", "Counted from the valence band's top, an energy tells as much of that top as of the atom's charge, and a spectrum that is counted from the Fermi level would lie higher.", "The sites of Mg are numbered as the structure lists them, and a value without a site is the mean over its atoms.", "The energies are the calculation's own, with no measured line to set their scale. In the supercell, the DFT code's search for a lower state of the electrons was off. Satellites, vibrations and surfaces are left out.", "The remaining notes are on the crystal's structure and ground state.", "The gap in r²SCAN is typically 20 to 30% too narrow, by our tests."], "structure": {"cell": {"a": 10.881, "b": 9.429, "c": 7.413}, "sites": [["Mg", "8d", 0.1523, 0, 0], ["Mg", "8f", 0, 0.221, 0.4893], ["B", "8e", 0.25, 0.0941, 0.25], ["B", "8f", 0, 0.0883, 0.2242], ["B", "16g", 0.1278, 0.1592, 0.7448], ["C", "8e", 0.25, 0.4267, 0.25], ["C", "8f", 0, 0.0795, 0.7696], ["C", "16g", 0.1245, 0.1746, 0.2238]], "relaxed_in": "r²SCAN", "starting_structure": "a calculated one from the Materials Project"}, "values": {"binding_energy_from_the_valence_band_top_eV": 49.57, "binding_energy_from_the_valence_band_top_by_site_eV": {"Mg1": 49.31, "Mg2": 49.83}, "counted_from": "the valence band's top"}, "ground_state": {"method": "r²SCAN", "program": "dft", "energy_above_hull_meV_per_atom": 0, "magnetic_order": "none"}, "notes_on_the_results": {"notes": ["The same calculation in plain r²SCAN gives a mean of 51.49 eV. Part of that difference is the core's own, and alike in all of the element's crystals."]}, "run_times": {"this_property": ["HSE06 single point (40 atoms, 32 k-points): 33 s on 16 vCPUs (AMD EPYC).", "r²SCAN DFPT permittivity and Born charges with their ground state (40 atoms, 48 k-points, further k-points of its own for the field's response): 88 s on 16 vCPUs (AMD EPYC).", "pydefect, image-charge correction: 2 s on 4 vCPUs (AMD EPYC).", "HSE06 ΔSCF core-level binding energy from a ground state and a spin-polarised core-hole run, 2 runs (80 atoms, 16 k-points): 16 to 18 min each on 32 vCPUs (AMD EPYC).", "r²SCAN single point (40 atoms, 32 k-points): 12 s on 4 vCPUs (AMD EPYC).", "r²SCAN ΔSCF core-level binding energy from a ground state and a spin-polarised core-hole run, 2 runs (80 atoms, 16 k-points): 57 to 76 s each on 16 vCPUs (AMD EPYC).", "Together these used 19 vCPU-hours."]}}